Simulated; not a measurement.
{"formula": "Zr4CoPdP2", "space_group": "Pm", "property": "relaxed structure and formation energy", "method": {"name": "r²SCAN", "program": "dft", "known_error": "On magnetic metals in our tests, it missed measured formation enthalpies by 0.08 eV per atom and volumes by 2% on average. Its competing phases and elements may have used any of our builds. Put on one zero, their energies agreed within 0.13 meV per atom in nine of ten, but about one magnetic run in fifty ended in another state."}, "notes": ["A learned potential took the relaxation's first steps, and DFT finished it. No distortion of lower symmetry was looked for, except any that an order of spins or orbitals brings, so the crystal may be unstable against one.", "The hull is built from a list of measured and predicted phases of these elements, in the same method. Most of those were relaxed by a learned potential and then loosely by DFT, which in a few left the potential's cell as it was.", "In our tests the cohesive energies of 22 transition metals missed by 0.4 eV per atom on average, and a compound carries its elements' errors in proportion.", "The states at the Fermi level are averaged over about 0.1 eV.", "A label such as Zr1 counts that element's sites, in the structure's order.", "Our list of phases has no other structure of this formula, so none was compared.", "r²SCAN puts the magnetic metals Cr, Fe and Co too low in energy beside many of their compounds, so one that has been made can seem unstable, most of all where that element is among its competing phases. In our tests, the formation energies of CoSb, Co₂P, Zr₂Co, HfCo₂, FeGe, FeSi and Cr₃Si lay about 0.1 to 0.2 eV per atom above measured ones, but those of Pt's alloys with Cr or Fe (CrPt₃, FePt, FePt₃ and Fe₃Pt) lay about as far below.", "r²SCAN can give a metal moments that are too large, or that the real one lacks, and can choose the wrong order."], "values": {"formation_energy_eV_per_atom": -1.008, "energy_above_hull_meV_per_atom": 61, "cohesive_energy_eV_per_atom": 5.8, "band_gap_eV": 0.0, "states_at_fermi_level_per_eV_per_atom": 0.59, "unenhanced_sommerfeld_coefficient_mJ_per_K2_per_mol_of_atoms": 1.4, "density_g_per_cm3": 7.04, "volume_Å3_per_atom": 17.46, "magnetic_order": "antiferromagnetic", "kind_of_order_is_decided_in_this_method": true, "net_moment_μB_per_formula_unit": 0.0, "dimensions_of_bonding": 3, "is_polar": true, "nearest_neighbours_Å": {"Co–P": 2.36, "Pd–P": 2.48, "Zr–Co": 2.64, "Zr–P": 2.69}, "neighbours": {"Zr1": "4 P (3 at 2.69 and 1 at 2.97 Å), 2 Pd at 2.78 Å, 1 Co at 2.88 Å and 9 Zr at 3.39 to 3.70 Å", "Zr2": "2 Co at 2.71 and 2.87 Å, 3 P (2 at 2.73 and 1 at 3.12 Å), 2 Pd at 2.78 Å and 9 Zr at 3.27 to 3.70 Å", "Zr3": "2 Co at 2.64 Å, 3 P (2 at 2.78 and 1 at 2.81 Å), 2 Pd at 2.81 and 2.90 Å and 6 Zr (2 at 3.36, 2 at 3.42 and 2 at 3.51 Å)", "Zr4": "4 P (2 at 2.73, 1 at 2.79 and 1 at 2.83 Å), 2 Co at 2.74 Å, 1 Pd at 2.99 Å and 9 Zr at 3.27 to 3.69 Å", "Co": "2 P at 2.36 Å (103° apart) and 7 Zr at 2.64 to 2.88 Å", "Pd": "2 P at 2.48 Å (96° apart) and 7 Zr at 2.78 to 2.99 Å", "P1": "2 Pd at 2.48 Å and 7 Zr at 2.69 to 3.12 Å", "P2": "2 Co at 2.36 Å (103° apart) and 7 Zr at 2.69 to 2.83 Å"}, "shortest_distances_of_other_pairs_Å": {"Co–Co": 3.69, "Pd–Pd": 3.69}, "lowest_mixture_of_other_formulas": [{"formula": "Zr3P2", "space_group": "Pnma", "share_of_atoms": 0.556, "formation_energy_eV_per_atom": -1.387, "structure_is_by_analogy": true}, {"formula": "ZrCo", "space_group": "Pm-3m", "share_of_atoms": 0.194, "formation_energy_eV_per_atom": -0.318, "structure_is_from": "the Materials Project"}, {"formula": "ZrPd3", "space_group": "P6_3/mmc", "share_of_atoms": 0.167, "formation_energy_eV_per_atom": -0.847, "structure_is_from": "the Materials Project"}, {"formula": "ZrCoP", "space_group": "Pnma", "share_of_atoms": 0.083, "formation_energy_eV_per_atom": -1.141, "structure_is_from": "the Materials Project"}], "energy_above_that_mixture_meV_per_atom": 61}, "structure": {"cell": {"a": 5.308, "b": 3.694, "c": 7.586, "beta": 110.06}, "sites": [["Zr", "1a", 0, 0, 0], ["Zr", "1a", 0.4995, 0, 0.4798], ["Zr", "1b", 0.0628, 0.5, 0.6232], ["Zr", "1b", 0.5698, 0.5, 0.1442], ["Co", "1a", 0.9247, 0, 0.3586], ["Pd", "1b", 0.6448, 0.5, 0.7708], ["P", "1a", 0.4038, 0, 0.8627], ["P", "1b", 0.138, 0.5, 0.2747]], "relaxed_in": "r²SCAN", "before_relaxation": {"source": "a calculated one from the Open Quantum Materials Database", "space_group": "Pm", "cell": {"a": 5.318, "b": 3.706, "c": 7.571, "beta": 110.26}, "sites": [["Zr", "1a", 0, 0, 0], ["Zr", "1a", 0.4958, 0, 0.4775], ["Zr", "1b", 0.0562, 0.5, 0.6213], ["Zr", "1b", 0.5644, 0.5, 0.145], ["Co", "1a", 0.9271, 0, 0.3588], ["Pd", "1b", 0.6395, 0.5, 0.7706], ["P", "1a", 0.4005, 0, 0.8616], ["P", "1b", 0.1335, 0.5, 0.2743]]}}, "notes_on_the_results": {"notes": ["Through their 4 P, Zr1 and Zr4 each share edges with 5 Zr, and corners with 14 Zr (Zr–P–Zr 73 to 157°). Through their 3 P, Zr2 and Zr3 each share edges with 3 Zr, and corners with 12 Zr (Zr–P–Zr 73 to 157°). That count leaves out Co and Pd.", "The formation energy is relative to ω-Zr (lower in r²SCAN than its usual form), ferromagnetic fcc Co (lower in r²SCAN than its usual form), fcc Pd (ferromagnetic in r²SCAN, unlike the real metal; the moments lower that metal by about 10 meV per Pd atom) and black P (measured enthalpies usually start from red P or else from white P, which lies higher)."]}, "run_times": {"relaxation_and_ground_state": ["The learned potential PET-OMat, first guess at the structure, which DFT may not use (8 atoms): 8 s on 4 vCPUs (AMD EPYC).", "r²SCAN single point, 10 runs (8 atoms): from 14 s (240 k-points, light settings) to 32 s (240 k-points, spin-polarised, light settings) on 4 vCPUs (Intel Xeon), summing to 3.5 min.", "r²SCAN single point, 11 runs: from 15 s (8 atoms, 630 k-points) to 89 s (16 atoms, 320 k-points, spin-polarised) on 16 vCPUs, summing to 7.6 min.", "r²SCAN relaxation, 3 runs: from 16 s (8 atoms, 270 k-points, 5 steps) to 61 s (16 atoms, 144 k-points, spin-polarised, 6 steps) on 16 vCPUs, summing to 1.7 min.", "r²SCAN single point with band energies (16 atoms, 320 k-points, bands at 242 k-points, spin-polarised): 88 s on 16 vCPUs (AMD EPYC).", "Together these used 3.1 vCPU-hours."]}}